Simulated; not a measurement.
{"film": "hydrogenated amorphous silicon, with 10% H", "guest": "Y", "charge": "+1", "method": "Plane-wave PAW DFT in our DFT code, at Γ, in fixed periodic cells with one added atom of the guest. Many starts were proposed by a learned potential, and r²SCAN found every structure here, with a cutoff of 330 eV, coarse grids and a held total spin. Energies are single points at those structures, with a free spin and the program's search for lower electronic states, in r²SCAN, r²SCAN+rVV10 and PBEsol at 570 eV, and in HSE06 and DD-PBE0 at 510 eV. (The cutoffs are smooth, and the program's warnings quote their upper ends, 10% higher.) Another method may prefer another site, spin or path than r²SCAN's. DD-PBE0 is PBE0 with 1/ε∞ of exact exchange, here 0.09. A full shell with a wide gap was tested for a magnetic state only in r²SCAN. There is no spin–orbit coupling, and no thermal or zero-point term. A cell's highest filled and lowest empty Kohn–Sham levels are given where they lie at the guest, shifted for its images, which can put them outside the gap.", "cells": "The film is modelled by 6 periodic cells, with no surface, which were chosen from 20 for a low energy, a wide gap and few dangling bonds. First learned NEP potentials quenched them from the melt at a median rate of about 20 K/ps and a chosen density, with springs against gas molecules, and the learned PET-MAD-S 1.6 annealed those. r²SCAN, in an earlier build of our DFT code, then aged each by keeping whichever of over 100 local disturbances lowered it, and r²SCAN+rVV10 relaxed it to zero stress. This record uses 3 of them.", "check_against_measurements": "This has only loose comparisons, with trap-limited diffusion in amorphous silicon without hydrogen. r²SCAN's barriers of Cu⁺, Ag⁺ and Li⁺ are 9%, 27% and 41% under those, and neutral Au's is 29% over. In the method's main check, which it missed, singly charged ions' barriers in SiO₂ and As₂Se₃ were about a quarter too low.", "known_errors": "Cells' barriers scatter by a median 21% of their mean. A missed chain leaves a barrier too high, and a missed site too low. Searched twice as hard from another seed, 11 barriers under 2.8 eV moved by a mean of 7% (37% at worst). Higher ones are usually too high: 11 moved by a mean of 12% (39% at worst), mostly downwards. The RPA, at r²SCAN's structures, differed from 113 full shells' barriers by a mean of 4%, and VASP's r²SCAN from 14 barriers by 1%. In cells four times as large, 9 barriers at charge +1 moved by a mean of 1.4%, and 3 other saddles weren't found again. Real films have rarer and deeper traps, and other defects, than a few small cells do.", "film_alone": {"atoms_in_a_cell": {"H": 12, "Si": 108}, "density_g_per_cm3": 2.16, "r²SCAN_permittivity_at_Γ_as_a_median_of_three_cells": {"static": 11.52, "optical": 11.04}, "gap_at_Γ_eV": {"r²SCAN": 1.27, "r²SCAN+rVV10": 1.26, "PBEsol": 1.04, "HSE06": 1.65, "DD-PBE0": 1.51}}, "definitions": "A cell's barrier is the highest top on the lowest chain of hops found that takes the guest from its lowest site to a site at least 10 Å away, and counts from the lowest site. The search, in r²SCAN, pulled the guest from the low sites in many directions, ran elastic bands between some of them, converged the saddles that mattered, and relaxed to both sides of each. The other methods were run only at the first site and r²SCAN's one or two highest tops, so they can miss their own highest. It's that atom's own barrier, with no field and no other defect. The charge is the whole cell's, and the barrier has no correction for its images. The film's strain energy is that of its atoms as they stand, with the guest taken away, over the untouched film. Its lasting change compares the last site with the first, each emptied and relaxed. Two of the film's atoms count as bonded up to 0.33 Å over their covalent radii's sum, unless both are Si, Ge, B or P and they share two or more N, O or C neighbours. A bond is listed as broken or made only if their distance also changes by over 0.5 Å, and a metal's contacts with metals, Si or Ge aren't listed.", "this_charge's_mean_energy_over_the_stablest_at_mid-gap_eV": {"r²SCAN": 0.0, "HSE06": 0.0}, "methods_spread_percent_of_r²SCAN's": 18, "methods_agree_on_the_cells'_order": true, "by_cell": {"cell 1": {"search": "6 paths that a learned potential proposed, 123 pulls (27 of them drawing together atoms of the film that had lost a bond) and 15 bands met 80 sites and 3 converged saddles, in 12,131 force calls, of which the last 4,482 gained little or nothing.", "r²SCAN": {"lowest_site": {"film's_bonds_changed": {"broken": {"Si–Si": 2}, "made": {"Si–Si": 1}}, "neighbours_Å": "Si 2.75, Si 2.87, Si 3.00, Si 3.13, Si 3.17, Si 3.17, Si 3.20, Si 3.32, Si 3.32, Si 3.40", "cell's_moment_μB": 0, "film's_strain_energy_eV": 1.24, "atoms_within_3.6_Å_of_the_guest_xyz": "Si 0.04 1.17 2.49; Si -0.43 -2.07 -1.95; Si -1.50 -1.94 1.72; Si -3.01 -0.30 0.78; Si -1.50 1.49 -2.35; Si -2.59 1.81 -0.29; Si 2.13 -0.01 2.39; Si 0.65 2.49 -2.10; Si 3.31 -0.05 0.25; Si 2.64 1.94 -0.89"}, "highest_top": {"distance_from_the_lowest_site_Å": 4.3, "film's_bonds_changed_since_then": {"broken": {"Si–Si": 3}, "made": {"Si–Si": 3}}, "neighbours_Å": "Si 2.84, Si 2.85, Si 3.07, Si 3.08, Si 3.23, Si 3.31, Si 3.40, Si 3.52", "cell's_moment_μB": 0, "film's_strain_energy_eV": 3.62, "atoms_within_3.6_Å_of_the_guest_xyz": "Si 1.58 2.05 1.17; Si 0.52 -1.60 2.30; Si -1.84 1.65 -1.83; Si 1.36 -0.74 -2.67; Si 2.48 -1.68 1.21; Si -0.91 -0.08 -3.18; Si 3.02 -1.19 -1.02; Si -1.57 -0.96 2.97; Si -1.42 3.21 -0.13; Si 0.76 -3.37 0.82"}, "hops": [{"top_eV": 2.29, "top_is": "the highest point of a pull or a band, as no saddle converged", "neighbours_at_the_top_Å": "Si 2.62, Si 2.67, Si 2.95, Si 2.96, Si 3.04, Si 3.21, Si 3.22, Si 3.25", "next_site_eV": 1.33, "neighbours_there_Å": "Si 2.62, Si 2.79, Si 2.85, Si 2.96, Si 3.00, Si 3.02, Si 3.09, Si 3.11, Si 3.14, Si 3.35", "guest_moves_Å": 4.1, "film's_largest_move_Å": 1.7, "lesser_sites_passed": 3}, {"top_eV": 2.72, "neighbours_at_the_top_Å": "Si 2.84, Si 2.85, Si 3.07, Si 3.08, Si 3.23, Si 3.31, Si 3.40, Si 3.52", "next_site_eV": 1.43, "neighbours_there_Å": "Si 2.86, Si 2.98, Si 3.00, Si 3.05, Si 3.08, Si 3.11, Si 3.22, Si 3.23, Si 3.38", "guest_moves_Å": 2.2, "film's_largest_move_Å": 2.6, "lesser_sites_passed": 1}, {"top_eV": 2.34, "top_is": "the highest point of a pull or a band, as no saddle converged", "neighbours_at_the_top_Å": "Si 2.88, Si 2.97, Si 2.97, Si 3.01, Si 3.06, Si 3.11, Si 3.14, Si 3.22, Si 3.28", "next_site_eV": 0.73, "neighbours_there_Å": "H 2.44, H 2.56, Si 2.88, Si 2.92, Si 2.96, Si 3.06", "guest_moves_Å": 2.9, "film's_largest_move_Å": 2.2, "lesser_sites_passed": 2}, {"top_eV": 1.33, "top_is": "the highest point of a pull or a band, as no saddle converged", "neighbours_at_the_top_Å": "H 2.15, H 2.21, H 2.37, Si 2.79, Si 3.04", "next_site_eV": 0.45, "neighbours_there_Å": "H 2.18, H 2.22, H 2.35, H 2.43, Si 2.79, Si 2.88, Si 3.08", "guest_moves_Å": 3.0, "film's_largest_move_Å": 0.3}, {"top_eV": 1.82, "top_is": "the highest point of a pull or a band, as no saddle converged", "neighbours_at_the_top_Å": "H 2.08, H 2.18, H 2.22, H 2.30, Si 2.92, Si 3.07, Si 3.07", "next_site_eV": 0.55, "neighbours_there_Å": "H 2.21, H 2.23, H 2.25, H 2.29, Si 3.10, Si 3.14, Si 3.21", "guest_moves_Å": 0.4, "film's_largest_move_Å": 2.8, "lesser_sites_passed": 1}, {"top_eV": 2.18, "top_is": "the highest point of a pull or a band, as no saddle converged", "neighbours_at_the_top_Å": "H 1.94, H 2.23, H 2.24, H 2.58, Si 2.79", "next_site_eV": 1.66, "neighbours_there_Å": "H 2.27, H 2.30, H 2.37, H 2.46, H 2.71, Si 2.73, Si 2.92, Si 3.29", "guest_moves_Å": 3.7, "film's_largest_move_Å": 2.8, "lesser_sites_passed": 2}], "film's_bonds_changed_at_the_end": {"broken": {"Si–Si": 1}, "made": {"Si–Si": 2}}, "lasting_change_in_the_film_eV": -1.04}}, "cell 2": {"search": "93 pulls and 8 bands met 76 sites and 0 converged saddles, in 6,892 force calls, of which the last 4,012 gained little or nothing.", "r²SCAN": {"lowest_site": {"film's_bonds_changed": {"broken": {"Si–Si": 1}}, "neighbours_Å": "Si 2.77, Si 2.87, Si 2.96, Si 3.02, Si 3.06, Si 3.12, Si 3.27, Si 3.33, Si 3.43, Si 3.51", "cell's_moment_μB": 0, "highest_filled_level": {"over_the_film's_valence_edge_eV": 0.08, "share_on_the_guest": 0.12}, "film's_strain_energy_eV": 1.04, "atoms_within_3.6_Å_of_the_guest_xyz": "Si 0.39 2.52 1.08; Si 2.78 0.38 0.61; Si 0.69 -2.55 -1.34; Si 2.37 -1.85 0.29; Si -2.21 -0.06 2.11; Si 0.12 1.41 -2.78; Si 0.96 2.90 -1.15; Si 0.00 -1.09 -3.15; Si -0.17 -0.61 3.37; Si -2.51 -2.19 1.10"}, "highest_top": {"distance_from_the_lowest_site_Å": 7.7, "film's_bonds_changed_since_then": {"broken": {"Si–Si": 1}, "made": {"Si–Si": 1}}, "neighbours_Å": "Si 2.73, Si 2.76, Si 2.82, Si 2.83, Si 2.84, Si 2.87, Si 2.97, Si 2.97, Si 3.27", "cell's_moment_μB": 0, "film's_strain_energy_eV": 2.75, "atoms_within_3.6_Å_of_the_guest_xyz": "Si -2.10 -1.23 -1.23; Si 0.81 0.03 2.64; Si 0.70 2.28 1.50; Si -0.21 -0.86 -2.68; Si 0.77 -2.73 -0.07; Si -0.38 -2.09 1.93; Si -0.12 2.88 -0.69; Si 0.40 1.47 -2.55; Si -2.57 -1.62 1.21"}, "hops": [{"top_eV": 2.38, "top_is": "the highest point of a pull or a band, as no saddle converged", "neighbours_at_the_top_Å": "Si 2.75, Si 2.76, Si 2.81, Si 2.88, Si 2.98, Si 3.00, Si 3.22, Si 3.22", "next_site_eV": 0.81, "neighbours_there_Å": "Si 2.67, Si 2.83, Si 2.93, Si 2.95, Si 2.98, Si 3.03, Si 3.04, Si 3.13, Si 3.19, Si 3.20, Si 3.41", "guest_moves_Å": 5.4, "film's_largest_move_Å": 0.8, "lesser_sites_passed": 2}, {"top_eV": 2.65, "top_is": "the highest point of a pull or a band, as no saddle converged", "neighbours_at_the_top_Å": "Si 2.73, Si 2.76, Si 2.82, Si 2.83, Si 2.84, Si 2.87, Si 2.97, Si 2.97, Si 3.27", "next_site_eV": 0.7, "neighbours_there_Å": "Si 2.76, Si 2.92, Si 2.93, Si 2.94, Si 2.98, Si 2.98, Si 3.07, Si 3.08, Si 3.20, Si 3.28, Si 3.29", "guest_moves_Å": 4.5, "film's_largest_move_Å": 0.8, "lesser_sites_passed": 1}, {"top_eV": 1.72, "top_is": "the highest point of a pull or a band, as no saddle converged", "neighbours_at_the_top_Å": "Si 2.70, Si 2.81, Si 2.83, Si 2.85, Si 2.87, Si 2.88, Si 2.90", "next_site_eV": 1.19, "neighbours_there_Å": "Si 2.77, Si 2.78, Si 2.85, Si 2.85, Si 2.90, Si 2.91, Si 2.92, Si 2.93, Si 3.01, Si 3.07, Si 3.25", "guest_moves_Å": 2.3, "film's_largest_move_Å": 0.3}], "film's_bonds_changed_at_the_end": {"made": {"Si–Si": 1}}, "lasting_change_in_the_film_eV": 0.0}}, "cell 3": {"search": "6 paths that a learned potential proposed, 275 pulls (59 of them drawing together atoms of the film that had lost a bond) and 23 bands met 157 sites and 4 converged saddles, in 21,078 force calls, of which the last 4,083 gained little or nothing.", "r²SCAN": {"lowest_site": {"film's_bonds_changed": {"broken": {"Si–Si": 6}, "made": {"Si–Si": 5}}, "neighbours_Å": "H 2.26, H 2.35, H 2.42, H 2.46, H 2.47, Si 2.89, Si 2.90, Si 2.95", "cell's_moment_μB": 0, "film's_strain_energy_eV": 0.34, "atoms_within_3.6_Å_of_the_guest_xyz": "H -1.39 0.52 -1.71; H -1.64 -0.45 1.62; H -1.30 -1.52 -1.36; H 0.49 -0.25 2.40; H 0.70 -1.12 -2.08; H 0.34 -2.78 -0.29; Si 2.78 -0.75 0.24; Si 0.90 2.75 -0.10; Si 2.46 1.16 -1.15; Si -1.16 -2.73 -0.44; Si 2.02 -0.06 2.34; H -3.14 -0.14 -0.59; Si -2.04 -1.93 1.54; Si -1.57 1.54 -2.82"}, "highest_top": {"distance_from_the_lowest_site_Å": 8.7, "film's_bonds_changed_since_then": "none", "neighbours_Å": "H 2.18, Si 2.72, Si 2.76, Si 2.84, Si 2.84, Si 2.95, Si 2.98, Si 3.00", "cell's_moment_μB": 0, "film's_strain_energy_eV": 1.23, "atoms_within_3.6_Å_of_the_guest_xyz": "H -0.69 -0.70 -1.95; Si 0.63 -1.47 -2.18; Si -2.55 -0.21 0.93; Si 0.24 1.81 2.08; Si 2.48 1.24 0.61; Si -1.76 2.01 0.97; H 0.14 1.62 -2.45; Si 2.47 0.16 -1.60; Si 1.48 -1.73 1.93; Si 0.67 -2.92 -0.10"}, "hops": [{"top_eV": 0.83, "top_is": "the highest point of a pull or a band, as no saddle converged", "neighbours_at_the_top_Å": "H 2.12, H 2.21, H 2.24, H 2.47, Si 2.96", "next_site_eV": 0.19, "neighbours_there_Å": "H 2.35, H 2.45, H 2.46, H 2.51, H 2.54, H 2.58, H 2.62, Si 3.07, Si 3.22", "guest_moves_Å": 3.0, "film's_largest_move_Å": 0.5}, {"top_eV": 0.47, "top_is": "the highest point of a pull or a band, as no saddle converged", "neighbours_at_the_top_Å": "H 2.21, H 2.26, H 2.40, Si 3.06, Si 3.36", "next_site_eV": 0.12, "neighbours_there_Å": "H 2.22, H 2.43, Si 2.76, Si 2.77, Si 2.84, Si 3.18", "guest_moves_Å": 2.5, "film's_largest_move_Å": 0.8}, {"top_eV": 0.87, "top_is": "the highest point of a pull or a band, as no saddle converged", "neighbours_at_the_top_Å": "H 2.13, H 2.42, Si 2.86, Si 2.87, Si 3.17, Si 3.23, Si 3.31, Si 3.38", "next_site_eV": 0.59, "neighbours_there_Å": "H 2.19, H 2.41, Si 2.80, Si 2.89, Si 2.91, Si 3.00, Si 3.03, Si 3.14, Si 3.16", "guest_moves_Å": 2.5, "film's_largest_move_Å": 1.2}, {"top_eV": 0.93, "top_is": "the highest point of a pull or a band, as no saddle converged", "neighbours_at_the_top_Å": "H 2.31, H 2.45, Si 2.79, Si 2.82, Si 2.91, Si 2.92, Si 3.13, Si 3.14, Si 3.23, Si 3.41", "next_site_eV": 0.74, "neighbours_there_Å": "H 2.26, Si 2.81, Si 2.84, Si 2.88, Si 2.92, Si 2.95, Si 2.95, Si 3.07, Si 3.18", "guest_moves_Å": 2.6, "film's_largest_move_Å": 1.5, "lesser_sites_passed": 1}, {"top_is": "the highest point of a pull or a band, as no saddle converged", "neighbours_at_the_top_Å": "H 2.18, Si 2.72, Si 2.76, Si 2.84, Si 2.84, Si 2.95, Si 2.98, Si 3.00", "next_site_eV": 0.6, "neighbours_there_Å": "H 2.22, H 2.31, H 2.64, Si 2.79, Si 2.93, Si 2.93, Si 2.95, Si 2.98, Si 3.02, Si 3.30", "guest_moves_Å": 3.7, "film's_largest_move_Å": 1.9}], "film's_bonds_changed_at_the_end": "none", "lasting_change_in_the_film_eV": 0.49}}}, "doubts": ["Some of these results are doubtful; see the notes after them."], "notes_on_the_results": {"doubts": ["At the highest top in cell 2, the program questions the state or energy in DD-PBE0 (gap_may_close).", "The highest top in cell 2 is the highest point of a pull or a band, as no saddle converged, so it's rough, and more often too high than too low.", "The highest top in cell 3 is the highest point of a pull or a band, as no saddle converged, so it's rough."]}, "run_times": ["further relaxations at one charge, in r²SCAN at the searches' cutoff, in our DFT code, 3 runs (121 atoms): 4,908 to 12,737 s each on 8 vCPUs (Intel Xeon).", "a stretch of the search for hops, in r²SCAN at the searches' cutoff, in our DFT code, 8 runs (121 atoms): 1,041 to 8,907 s each on 16 vCPUs (AMD EPYC, AMD EPYC 9755, Intel Xeon, Intel Xeon 6975P-C, Intel Xeon Platinum 8259CL).", "searches for saddles and their ends with a learned potential, and not DFT, 4 runs (121 atoms): 268 to 439 s each on one shared H100.", "saddles from proposed paths, in r²SCAN at the searches' cutoff, in our DFT code, 2 runs (121 atoms): 7,337 to 11,112 s each on 8 vCPUs (AMD EPYC 9755).", "a stretch of the search for hops, in r²SCAN at the searches' cutoff, in our DFT code, 3 runs (121 atoms): 107 to 870 s each on one H100.", "bands that could complete a lower chain, in r²SCAN at the searches' cutoff, in our DFT code, 2 runs (121 atoms): 44 to 72 s each on one H100.", "single points in r²SCAN, with the search for lower states, in our DFT code, 10 runs (120 to 121 atoms): 236 to 1,013 s each on 8 vCPUs (AMD EPYC 9755, Intel Xeon 6975P-C).", "single points in r²SCAN, then r²SCAN+rVV10, then PBEsol, with the search for lower states, in our DFT code, 6 runs (121 atoms): 243 to 399 s each on 8 vCPUs (AMD EPYC 9755, Intel Xeon 6975P-C).", "single points in HSE06, then DD-PBE0, with the search for lower states, in our DFT code, 6 runs (121 atoms): 26 to 37 s each on one H100.", "relaxations of the film with the guest taken out, in r²SCAN at the searches' cutoff, in our DFT code, 3 runs (120 atoms): 1,145 to 1,579 s each on 4 vCPUs (AMD EPYC 9755)."]}